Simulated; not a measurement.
{"formula": "K2NaBAs2", "space_group": "C2/m", "property": "effective masses", "method": {"name": "r²SCAN+rVV10 without spin–orbit coupling or phonons, as the bare bands' conductivity masses, averaged over each edge's carriers at 300 K", "program": "The DFT code and BoltzTraP2 26.3.1", "known_error": "In our tests against HSE06 with spin–orbit coupling, r²SCAN's mean masses were 8% off for the electrons of 12 semiconductors and 13% off for the holes of nine, which were mostly too light."}, "notes": ["A carrier's mass is the harmonic mean over directions.", "The distance to the next band is the least at one k-point, among the states within 0.1 eV of the edge.", "Coordinates of k are in the reciprocal axes of the conventional cell.", "The remaining notes are on the crystal's structure and ground state.", "The gap in r²SCAN+rVV10 is typically 20 to 30% too narrow, by our tests."], "values": {"electron_mass_mₑ": 1.0, "electron_masses_by_direction_mₑ": {"at 14° from a": 0.69, "along b": 1.1, "at 14° from the normal to the ab plane": 1.9}, "electron_density_of_states_mass_mₑ": 1.3, "effective_density_of_conduction_states_at_300_K_per_cm3": 3.8e+19, "conduction_bottom_at": "Γ", "distance_to_the_next_conduction_band_eV": 0.24, "hole_mass_mₑ": 1.5, "hole_masses_by_direction_mₑ": {"along b": 0.65, "at 12° from the normal to the bc plane": 3.3, "at 12° from c": 9.3}, "hole_density_of_states_mass_mₑ": 2.1, "effective_density_of_valence_states_at_300_K_per_cm3": 7.4e+19, "valence_top_at": "zone-boundary point k = (1, 0, 0)", "distance_to_the_next_valence_band_eV": 0.11}, "structure": {"cell": {"a": 12.742, "b": 5.062, "c": 12.293, "beta": 120.3}, "sites": [["K", "4i", 0.3263, 0, 0.4107], ["K", "4i", 0.4831, 0, 0.8248], ["Na", "4i", 0.2004, 0, 0.8669], ["B", "2a", 0, 0, 0], ["B", "2c", 0, 0, 0.5], ["As", "4i", 0.035, 0, 0.3694], ["As", "4i", 0.1695, 0, 0.0938]], "relaxed_in": "r²SCAN+rVV10", "starting_structure": "a calculated one from the Open Quantum Materials Database"}, "ground_state": {"method": "r²SCAN+rVV10", "program": "dft", "energy_above_hull_meV_per_atom": 29, "magnetic_order": "none"}, "run_times": {"this_property": ["r²SCAN+rVV10 single point with band energies, 5 runs (12 atoms, 30 k-points): from 7 s (bands at 291 k-points) to 28 s (bands at 320 k-points) on 16 vCPUs, summing to 79 s.", "BoltzTraP2, band interpolation and Boltzmann transport (12 atoms, 6 bands, 561 irreducible k-points): 4 s on 4 vCPUs (AMD EPYC).", "Together these used 21 vCPU-minutes."]}}